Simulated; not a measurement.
{"subject": "Diffusion of one Mn adatom at a B step (with a triangular microfacet) of Ir(111)", "series": ["Adatoms at a B step (with a triangular microfacet) of Ir(111), in which the adatom changes", "Mn adatoms at a B step (with a triangular microfacet) of metals' close-packed faces, in which the substrate's metal changes"], "substrate": "The cell has Ir₉₆ and one adatom, in 10.84 × 12.72 Å at 90°, and is 24.9 Å high. It was cut from the fcc crystal (a = 3.834 Å in r²SCAN+rVV10), with close-packed rows along x, and its lowest 48 atoms are held. The slab is the vicinal (3 3 2) face, whose straight steps have no kinks and lie only five or six rows apart. The clean slab was relaxed in each semilocal method, also from one random shake, which found nothing lower by over 0.02 eV. No other reconstruction was tried, whatever the real face does.", "method": {"r²SCAN+rVV10": "Plane-wave PAW in the DFT code, with a cutoff of 570 eV (the middle of a smooth one), 3 × 3 k-points centred on Γ, Gaussian smearing of 0.15 eV extrapolated to zero, and a dipole correction. Spin is collinear, with a free moment. Each site and saddle is converged to 0.03 eV/Å on DFT's own forces, and each saddle's DFT curvature along its path is negative or nearly zero, unless a doubt says otherwise. Forces had an SCF tolerance of 1e-6 eV an atom, which is looser than the default. Each energy had the default, and the program's search for lower electronic states.", "PBEsol": "Converged in the same way at its own lattice constant (-0.1%), with a cutoff of 420 eV. Its points began at r²SCAN+rVV10's, and it had no search of its own for other sites or paths.", "RPBE": "Converged in the same way at its own lattice constant (+1.4%), with a cutoff of 420 eV. Its points began at r²SCAN+rVV10's, and it had no search of its own for other sites or paths.", "search": "The learned potential PET-OMat-S v1.0.0, corrected to this case's 34 r²SCAN+rVV10 points, proposed the structures. From 19 unlike places it found 7 sites and traced 7 paths between sites, and 3 exchanges with one surface atom, of which DFT followed the lowest if it came within about 0.6 eV of the hops. Every energy here is DFT's, but which sites a saddle joins, and the stability of each point in other directions, rest on that corrected potential.", "left_out": "The energies have no zero-point or thermal part, and no spin–orbit coupling. The cell is neutral, and the surface has no defects but those named."}, "known_errors": ["Against 5 measured barriers along steps, r²SCAN+rVV10's median error is 35% (0.27 eV), and against 10 measured Ehrlich–Schwoebel barriers it is 0.15 eV (120% of their mean size), with 0.68 eV the worst. PBEsol's are 39% and 136%, and RPBE's 30% and 98%. Always guessing the median measured value would err by 18% and 0.05 eV (44%), so both miss our marks. It was noticed afterwards that one measured descent probably counts from a trap at the step's brink. Counted so, r²SCAN+rVV10's median error falls to 0.10 eV (85%), which still misses. Real steps have kinks, at which descent can be easier. On flat faces, mostly of metals, r²SCAN+rVV10's barriers have a median error of 26% against 87 measurements, which misses our mark of 20%.", "Against 26 measured adsorption energies of metal atoms, nearly all on metals, r²SCAN+rVV10's median error is 26% (0.53 eV; always guessing the measured median gives 15%), and it binds too strongly in 21. That misses our mark of 10%.", "A harder search from other starts, begun on another potential, was made for 7 random cases of this sort (1 slower one had not ended, and may do worse). It changed none of 27 barriers by over 0.03 eV, and 1 more had a value in only one of the searches. Rearranged structures are only met by chance, and it met one over 0.1 eV below the usual search's lowest in none of those cases.", "In 4 random cases at steps, one more layer with a finer k-mesh and more vacuum changed barriers by a mean of 0.02 eV (4% of their mean size) and at most 0.05 eV, and adsorption energies by a mean of 0.01 eV (1% or less of their mean size) and at most 0.01 eV. It changed one case's Ehrlich–Schwoebel barriers by more, from +0.09 to -0.06 eV by a hop, and from -0.07 to -0.16 by exchange. Wider terraces weren't tried. "], "meanings": "An adsorption energy is from the clean slab and the free atom, and is negative where the atom binds. The terrace's hop runs along the step, between the first and second rows behind the edge's own. A barrier for descending counts from the lowest site at the brink, or from the terrace's if the brink has none. An Ehrlich–Schwoebel barrier is the descent's saddle less that of the terrace's hop. In an exchange the adatom takes the place of an atom of the edge, and pushes it out to the step's foot. Exchange on the terrace and along the foot isn't covered, though on some (100) faces it is the terrace's easier move.", "doubts": ["Some of these results are doubtful; see the notes after them."], "energies_eV": {"barrier for hopping on the terrace": {"r²SCAN+rVV10": 0.183, "PBEsol": 0.202, "RPBE": 0.172}, "barrier for hopping along the step's foot": {"r²SCAN+rVV10": 0.386, "PBEsol": 0.457, "RPBE": 0.367}, "barrier for descending by a hop": {"r²SCAN+rVV10": 0.442, "PBEsol": 0.44, "RPBE": 0.38}, "Ehrlich–Schwoebel barrier, by a hop": {"r²SCAN+rVV10": 0.323, "PBEsol": 0.269, "RPBE": 0.241}, "barrier for descending by exchange": {"r²SCAN+rVV10": 0.961, "PBEsol": 0.909, "RPBE": 0.899}, "Ehrlich–Schwoebel barrier, by exchange": {"r²SCAN+rVV10": 0.842, "PBEsol": 0.738, "RPBE": 0.76}, "energy at the step's foot, from the terrace": {"r²SCAN+rVV10": -0.739, "PBEsol": -0.791, "RPBE": -0.601}, "adsorption energy at the step's foot": {"r²SCAN+rVV10": -4.731, "PBEsol": -5.016, "RPBE": -3.934}}, "agreement_between_methods": ["The barrier for hopping along the step's foot spans 0.090 eV among these 3 methods, or 22% of their mean size.", "The adsorption energy at the step's foot spans 1.082 eV among these 3 methods, or 24% of their mean size.", "Of descent by a hop and descent by exchange, descent by a hop is lower in r²SCAN+rVV10, PBEsol and RPBE.", "They agree on the sign of each energy that more than one of them gives."], "rates_per_second": {"about": "At 25, 100, 250 and 400 °C, for crossing one copy of that saddle from the site that its barrier counts from, by transition-state theory with no tunnelling or recrossing. Every method takes r²SCAN+rVV10's prefactors, which treat the adatom alone, on a held slab, as a quantum harmonic oscillator. The prefactors haven't been checked against measurements, and an error of 0.1 eV in a barrier changes a rate 49-fold at 25 °C and 5.6-fold at 400 °C.", "hopping on the terrace": {"prefactor": "2.4e12, 2.4e12, 2.4e12, 2.4e12 (from vibrations of 3.0, 3.2 and 6.6 THz at the site, and 3.9 and 6.7 THz across the saddle)", "note": "The barrier is under 3 kT from 400 °C in RPBE. The motion is then no longer by separate hops, and the rate is only a scale.", "r²SCAN+rVV10": "1.9e9, 8.0e9, 4.1e10, 1.0e11", "PBEsol": "9.1e8, 4.4e9, 2.7e10, 7.3e10", "RPBE": "2.9e9, 1.1e10, 5.2e10, 1.2e11", "fastest_over_slowest": "3.2, 2.5, 1.9, 1.7"}, "hopping along the step's foot": {"prefactor": "2.1e12, 2.1e12, 2.1e12, 2.1e12 (from vibrations of 2.5, 4.4 and 5.9 THz at the site, and 5.3 and 6.1 THz across the saddle)", "r²SCAN+rVV10": "6.2e5, 1.3e7, 4.0e8, 2.7e9", "PBEsol": "3.9e4, 1.4e6, 8.2e7, 7.8e8", "RPBE": "1.3e6, 2.3e7, 6.0e8, 3.7e9", "fastest_over_slowest": "33, 16, 7.4, 4.7"}, "descending by a hop": {"prefactor": "2.6e12, 2.6e12, 2.6e12, 2.6e12 (from vibrations of 2.8, 3.2 and 6.6 THz at the site, and 3.8 and 6.1 THz across the saddle)", "r²SCAN+rVV10": "8.8e4, 2.8e6, 1.4e8, 1.3e9", "PBEsol": "9.5e4, 2.9e6, 1.5e8, 1.3e9", "RPBE": "9.8e5, 1.9e7, 5.6e8, 3.7e9", "fastest_over_slowest": "11, 6.9, 4, 2.9"}, "descending by exchange": {"prefactor": "2.4e12, 2.4e12, 2.4e12, 2.4e12 (assumed to be that for hopping on the terrace, so these rates may be tenfold off or more)", "r²SCAN+rVV10": "1.4e-4, 2.5e-1, 1.3e3, 1.5e5", "PBEsol": "1.0e-3, 1.3e0, 4.2e3, 3.7e5", "RPBE": "1.5e-3, 1.7e0, 5.2e3, 4.4e5", "fastest_over_slowest": "11, 6.9, 4, 2.9"}}, "sites_and_saddles_in_r²SCAN+rVV10": {"terrace site": {"nearest_neighbours_A": "2 Ir at 2.53, 1 Ir at 2.54", "distance_beyond_the_edge's_row_A": -3.82, "height_over_the_edge's_row_A": 2.03, "most_displaced_atom_of_the_slab": "Ir, by 0.07 Å", "adatom's_Bader_charge_e": 0.83, "adatom's_Hirshfeld_moment_muB": 4.44, "cell's_moment_muB": 3.33, "change_in_the_work_function_eV": -0.65, "atoms_around_the_adatom_A": "Mn 0.00 0.00 0.00; Ir -1.40 -0.42 -2.06; Ir 1.40 -0.42 -2.06; Ir 0.00 1.93 -1.65; Ir 0.00 -2.72 -2.48; Ir -2.72 1.89 -1.69; Ir 2.72 1.89 -1.69; Ir 0.00 0.74 -4.09"}, "saddle on the terrace": {"energy_over_the_terrace_site_eV": 0.183, "nearest_neighbours_A": "2 Ir at 2.46", "distance_beyond_the_edge's_row_A": -3.37, "height_over_the_edge's_row_A": 2.08, "most_displaced_atom_of_the_slab": "Ir, by 0.07 Å", "adatom's_Bader_charge_e": 0.83, "adatom's_Hirshfeld_moment_muB": 4.51, "cell's_moment_muB": 3.36, "change_in_the_work_function_eV": -0.7, "adatom's_rough_share_of_the_motion_along_the_path": 0.97, "atoms_around_the_adatom_A": "Mn 0.00 0.00 0.00; Ir -0.75 1.51 -1.79; Ir 0.67 -0.87 -2.20; Ir 1.99 1.45 -1.77; Ir -2.08 -0.83 -2.17; Ir 0.64 3.70 -1.45; Ir 3.36 -0.82 -2.21; Ir -0.72 -3.15 -2.61; Ir -3.44 1.46 -1.82"}, "site at the brink": {"energy_over_the_terrace_site_eV": 0.063, "nearest_neighbours_A": "2 Ir at 2.52, 1 Ir at 2.55", "distance_beyond_the_edge's_row_A": -1.51, "height_over_the_edge's_row_A": 2.02, "most_displaced_atom_of_the_slab": "Ir, by 0.06 Å", "adatom's_Bader_charge_e": 0.81, "adatom's_Hirshfeld_moment_muB": 4.43, "cell's_moment_muB": 3.64, "change_in_the_work_function_eV": -0.69, "atoms_around_the_adatom_A": "Mn 0.00 0.00 0.00; Ir -1.41 -0.41 -2.06; Ir 1.41 -0.41 -2.06; Ir 0.00 1.88 -1.72; Ir 0.00 -2.67 -2.47; Ir -2.72 1.85 -1.72; Ir 2.72 1.85 -1.72; Ir 0.00 0.79 -4.08"}, "saddle of the descent by a hop": {"energy_over_the_terrace_site_eV": 0.505, "nearest_neighbours_A": "2 Ir at 2.45", "distance_beyond_the_edge's_row_A": 1.13, "height_over_the_edge's_row_A": 1.7, "most_displaced_atom_of_the_slab": "Ir, by 0.08 Å", "adatom's_Bader_charge_e": 0.71, "adatom's_Hirshfeld_moment_muB": 4.6, "cell's_moment_muB": 4.25, "change_in_the_work_function_eV": -0.59, "adatom's_rough_share_of_the_motion_along_the_path": 0.99, "atoms_around_the_adatom_A": "Mn 0.00 0.00 0.00; Ir 1.42 -0.80 -1.83; Ir -1.43 -0.80 -1.82; Ir 0.00 0.49 -3.70; Ir 0.00 -3.02 -2.22; Ir 4.06 -0.82 -1.87; Ir -4.07 -0.82 -1.87"}, "saddle of the descent by exchange": {"energy_over_the_terrace_site_eV": 1.024, "nearest_neighbours_A": "1 Ir at 2.42, 2 Ir at 2.53", "distance_beyond_the_edge's_row_A": -0.8, "height_over_the_edge's_row_A": 1.5, "most_displaced_atom_of_the_slab": "Ir, by 1.07 Å, with its neighbours 1 Mn at 2.42, 2 Ir at 2.53, 1 Ir at 2.76, 1 Ir at 2.77 Å", "adatom's_Bader_charge_e": 0.83, "adatom's_Hirshfeld_moment_muB": 4.26, "cell's_moment_muB": 4.41, "change_in_the_work_function_eV": -0.37, "adatom's_rough_share_of_the_motion_along_the_path": 0.33, "atoms_around_the_adatom_A": "Mn 0.00 0.00 0.00; Ir 0.00 2.11 -1.20; Ir -1.42 -1.23 -1.69; Ir 1.42 -1.23 -1.69; Ir -2.57 1.10 -1.31; Ir 2.57 1.10 -1.31; Ir 0.00 0.01 -3.65; Ir 0.00 -3.45 -2.08"}, "site at the step's foot": {"energy_over_the_terrace_site_eV": -0.739, "nearest_neighbours_A": "1 Ir at 2.55, 2 Ir at 2.68, 2 Ir at 2.71", "distance_beyond_the_edge's_row_A": 2.38, "height_over_the_edge's_row_A": -0.01, "most_displaced_atom_of_the_slab": "Ir, by 0.09 Å", "adatom's_Bader_charge_e": 0.88, "adatom's_Hirshfeld_moment_muB": 4.33, "cell's_moment_muB": 4.34, "change_in_the_work_function_eV": -0.2, "atoms_around_the_adatom_A": "Mn 0.00 0.00 0.00; Ir 0.00 -1.06 -2.32; Ir 1.36 1.28 -1.91; Ir -1.37 1.28 -1.91; Ir 1.36 -2.31 -0.38; Ir -1.36 -2.31 -0.38; Ir 2.72 -1.02 -2.25; Ir -2.73 -1.02 -2.25; Ir 0.00 3.57 -1.54"}, "saddle along the step's foot": {"energy_over_the_terrace_site_eV": -0.353, "nearest_neighbours_A": "2 Ir at 2.46, 2 Ir at 2.93", "distance_beyond_the_edge's_row_A": 2.41, "height_over_the_edge's_row_A": 0.12, "most_displaced_atom_of_the_slab": "Ir, by 0.07 Å", "adatom's_Bader_charge_e": 0.87, "adatom's_Hirshfeld_moment_muB": 4.49, "cell's_moment_muB": 4.36, "change_in_the_work_function_eV": -0.26, "adatom's_rough_share_of_the_motion_along_the_path": 0.99, "atoms_around_the_adatom_A": "Mn 0.00 0.00 0.00; Ir 0.00 1.31 -2.08; Ir 0.00 -2.41 -0.49; Ir 1.37 -1.04 -2.37; Ir -1.37 -1.04 -2.37; Ir 2.71 -2.36 -0.51; Ir -2.71 -2.36 -0.51; Ir 2.72 1.27 -2.08; Ir -2.72 1.27 -2.08; Ir 1.36 3.55 -1.68; Ir -1.36 3.55 -1.68"}}, "clean_surface": {"work_function_eV": {"r²SCAN+rVV10": 5.41, "PBEsol": 5.41, "RPBE": 5.15}}, "free_atom": {"moment_muB": {"r²SCAN+rVV10": 5.0, "PBEsol": 5.0, "RPBE": 5.0}}, "notes_on_the_results": {"doubts": ["For the clean slab, the program warned in r²SCAN+rVV10 that it couldn't rule out a lower magnetic state."]}, "run_times": ["r²SCAN+rVV10 relaxation of a bulk metal in the DFT code (1 atoms): 12 s on 8 vCPUs (AMD EPYC).", "r²SCAN+rVV10 relaxation of a clean slab (96 atoms): 2,454 s on 16 vCPUs (AMD EPYC).", "search for sites and paths on the learned potential PET-OMat-S v1.0.0 (97 atoms): 235 s on 8 vCPUs (AMD EPYC).", "r²SCAN+rVV10 single points that steer the search in the DFT code, 8 runs (97 atoms): 19 to 40 s each on one H100.", "search for sites and paths on the learned potential PET-OMat-S v1.0.0, corrected to the DFT points so far, 4 runs (97 atoms): 152 to 237 s each on 8 vCPUs (AMD EPYC, Intel Xeon).", "r²SCAN+rVV10 points that settle a minimum, and its search for lower states, in the DFT code, 3 runs (97 atoms): 76 to 86 s each on one H100.", "r²SCAN+rVV10 points that settle a saddle, and its search for lower states, in the DFT code, 4 runs (97 atoms): 88 to 97 s each on one H100.", "r²SCAN+rVV10 single point of a clean slab, with the search for lower states, in the DFT code (96 atoms): 2,422 s on 16 vCPUs (AMD EPYC).", "r²SCAN+rVV10 states of a free atom in the DFT code (1 atoms): 38 s on 8 vCPUs (AMD EPYC).", "r²SCAN+rVV10 single points for the adatom's vibrations in the DFT code, 6 runs (97 atoms): 61 to 87 s each on one H100.", "PBEsol relaxation of a bulk metal in the DFT code (1 atoms): 8 s on 8 vCPUs (AMD EPYC).", "PBEsol relaxation of a clean slab, 2 runs (96 atoms): 67 to 348 s each on 16 vCPUs (AMD EPYC).", "PBEsol single point of a clean slab, with the search for lower states, in the DFT code (96 atoms): 370 s on 16 vCPUs (AMD EPYC).", "PBEsol states of a free atom in the DFT code (1 atoms): 10 s on 8 vCPUs (AMD EPYC).", "PBEsol points that settle a minimum, and its search for lower states, in the DFT code, 3 runs (97 atoms): 42 to 50 s each on one H100.", "PBEsol points that settle a saddle, and its search for lower states, in the DFT code, 4 runs (97 atoms): 43 to 92 s each on one H100.", "RPBE relaxation of a bulk metal in the DFT code (1 atoms): 9 s on 8 vCPUs (AMD EPYC).", "RPBE relaxation of a clean slab, 2 runs (96 atoms): 52 to 372 s each on 16 vCPUs (AMD EPYC).", "RPBE single point of a clean slab, with the search for lower states, in the DFT code (96 atoms): 360 s on 16 vCPUs (AMD EPYC).", "RPBE states of a free atom in the DFT code (1 atoms): 13 s on 8 vCPUs (AMD EPYC).", "RPBE points that settle a minimum, and its search for lower states, in the DFT code, 3 runs (97 atoms): 38 to 50 s each on one H100.", "RPBE points that settle a saddle, and its search for lower states, in the DFT code, 4 runs (97 atoms): 49 to 78 s each on one H100."]}